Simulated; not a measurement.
{"formula": "DyFeO3", "space_group": "Pnma", "property": "lattice thermal conductivity", "of": {"temperature_K": 600}, "method": {"name": "the phonons' Boltzmann equation with three-phonon, four-phonon and isotope scattering but none by spins, and wave-like tunnelling between branches, on forces from r²SCAN+U", "program": "Our DFT code, phono3py 4.13 and FourPhonon 1.3, with our own scripts for the force constants", "known_error": "In our test of r²SCAN near 300 K on 7 crystals with such strongly damped phonons, it was typically a factor of 1.4 from the measured value, and mostly too low. None of those was a metal or a magnet, or held hydrogen."}, "notes": ["The conductivity is a mean over directions, for the perfect lattice as it is at 0 K, whether or not that survives to this temperature.", "The force constants were fitted to the forces in 70 randomly displaced supercells, with Born charges found by perturbation theory in our DFT code with PBEsol+U, on the crystal as relaxed in that, with a U of 3.5 eV on Fe.", "The forces are those of the antiferromagnetic state that was calculated, at 0 K. Heat that the spins carry is left out, and so is their scattering of phonons. That scattering would lower the lattice's part, above all where the spins are disordered. In our test at 300 K, MnF₂, MnO and MnTe, and NiO and Fe₂O₃ with a U, came out at 0.7 to 1.4 times their measured conductivities, but Cr₂O₃ at 3.4 times.", "The strongest bonds set the cubic forces' share, which says little of a loosely held atom.", "The carriers' medians are weighted by the heat that each mode carries, and that of the free path needn't be the product of the other two. These medians follow whichever modes still carry the heat, so more scattering can raise them.", "Branches are counted from the lowest at each wavevector.", "The phonons' mesh has 315 wavevectors, and a listed mode's share of the heat is that of all its equivalent wavevectors together. The modes nearest Γ also stand for the longer waves that the mesh misses, so their shares, and those of the lowest frequencies, depend on the mesh. The four-phonon rates are sampled at random, so the lifetime and share of a mode that is scattered mostly that way can be far off.", "Tunnelling between branches is in the conductivity, and is left out of the shares of the heat and of the medians.", "The 4f levels of Dy, which scatter phonons and hold heat in a real crystal, are left out.", "An element's sites are numbered in the order in which the structure lists them.", "The heat capacity and the diffusivity too are the vibrations' alone.", "Wavevectors q are in the reciprocal axes of the conventional cell.", "Our tests of these vibrations against measurement had no crystal with a partly filled 4f shell in the core.", "The remaining notes are on the crystal's structure and ground state.", "Dy is calculated as trivalent, with its 4f electrons held in the core, so their moment and levels are left out. Its PAW file is pslibrary's, regenerated with an added f projector that was set by agreement with VASP.", "In our tests on oxides, the gap in r²SCAN with a U missed measured ones by 0.5 eV on average, and was about as often too wide as too narrow.", "r²SCAN+U can choose the wrong magnetic order, or give one to a crystal that really has none."], "caution": "Some of these results are doubtful; see the notes after them.", "values": {"conductivity_W_per_m_K": 2.9, "conductivity_by_axis_W_per_m_K": {"a": 2.9, "b": 2.8, "c": 3.0}, "isotopically_pure_conductivity_W_per_m_K": 2.9, "conductivity_in_100_nm_grains_W_per_m_K": 2.3, "frequency_below_which_heat_is_carried_in_100_nm_grains_cm-1": {"50%": 68, "90%": 335}, "percent_of_heat_by_the_lowest_three_branches_in_100_nm_grains": 60, "lattice_thermal_diffusivity_mm2_per_s": 0.83, "isochoric_heat_capacity_MJ_per_m3_K": 3.46, "heat_carriers": {"median_free_path_nm": 21, "median_speed_km_per_s": 2.9, "median_lifetime_ps": 6.5, "percent_of_heat_capacity_that_carries_half_the_heat": 0.36}, "frequency_below_which_heat_is_carried_cm-1": {"50%": 62, "90%": 271}, "percent_of_heat_by_frequency_cm-1": {"0 to 50": 35, "50 to 100": 38, "100 to 150": 6, "150 to 200": 3, "200 to 250": 6, "250 to 300": 3, "300 to 350": 1, "350 to 400": 2, "400 to 450": 1, "over 450": 4}, "percent_of_heat_by_branch": {"1": 19, "2": 23, "3": 28, "4": 2, "5": 1, "6": 1, "7 to 60": 27}, "modes_that_carry_the_most_heat": [{"branch": 3, "at": "q = (0, 0, 1/9)", "equivalent_wavevectors": 2, "frequency_cm-1": 44, "speed_km_per_s": 6.0, "lifetime_ps": 26, "percent_of_heat": 7.3}, {"branch": 3, "at": "q = (1/7, 0, 0)", "equivalent_wavevectors": 2, "frequency_cm-1": 54, "speed_km_per_s": 5.8, "lifetime_ps": 15, "percent_of_heat": 5.3}, {"branch": 3, "at": "q = (1/7, 1/5, 0)", "equivalent_wavevectors": 4, "frequency_cm-1": 76, "speed_km_per_s": 5.3, "lifetime_ps": 7.2, "percent_of_heat": 3.6}, {"branch": 3, "at": "q = (0, 1/5, 1/9)", "equivalent_wavevectors": 4, "frequency_cm-1": 66, "speed_km_per_s": 5.1, "lifetime_ps": 7.8, "percent_of_heat": 3.5}, {"branch": 1, "at": "q = (1/7, 0, 1/9)", "equivalent_wavevectors": 4, "frequency_cm-1": 35, "speed_km_per_s": 2.9, "lifetime_ps": 21, "percent_of_heat": 3.0}, {"branch": 3, "at": "q = (1/7, 0, 1/9)", "equivalent_wavevectors": 4, "frequency_cm-1": 68, "speed_km_per_s": 5.6, "lifetime_ps": 5.7, "percent_of_heat": 3.0}, {"branch": 3, "at": "q = (0, 1/5, 0)", "equivalent_wavevectors": 2, "frequency_cm-1": 50, "speed_km_per_s": 5.2, "lifetime_ps": 9.6, "percent_of_heat": 2.8}, {"branch": 2, "at": "q = (1/7, 0, 0)", "equivalent_wavevectors": 2, "frequency_cm-1": 33, "speed_km_per_s": 3.7, "lifetime_ps": 18, "percent_of_heat": 2.6}], "heat_capacity_weighted_anharmonic_linewidth_percent_of_frequency": 5.4, "cubic_forces_at_classical_thermal_displacements_percent_of_harmonic": 20, "four_phonon_percent_of_heat_carrying_phonons_scattering": 15, "tunnelling_percent_of_conductivity": 23}, "structure": {"cell": {"a": 5.599, "b": 7.617, "c": 5.272}, "sites": [["Dy", "4c", 0.0696, 0.25, 0.4803], ["Fe", "4a", 0, 0, 0], ["O", "4c", 0.4597, 0.25, 0.6132], ["O", "8d", 0.1956, 0.5581, 0.6928]], "relaxed_in": "r²SCAN+U (U = 2.5 eV on Fe)", "starting_structure": "a measured one from the Crystallography Open Database"}, "ground_state": {"method": "r²SCAN+U", "program": "our DFT code", "energy_above_hull_meV_per_atom": 0, "magnetic_order_without_4f_moments": "antiferromagnetic"}, "notes_on_the_results": {"notes": ["The conductivity would be 15% higher without four-phonon scattering, and unchanged in the relaxation-time approximation.", "Our own correction for the longest sound waves, which phono3py's mesh samples poorly, gives 14% of the conductivity.", "The grains' walls are taken to scatter every phonon. The conductivity in grains includes 0.66 W/(m K) of tunnelling, which was calculated again with the walls' scattering added to the modes' widths.", "Tunnelling isn't calculated again for the mean values without four-phonon scattering and with one isotope of each element, but is held at 0.66 W/(m K).", "By the fitted force constants, the lowest optical mode at Γ is 80 cm⁻¹, moving the atoms mostly along b, with 81% of its kinetic energy on Dy and 11% on O (11% on O2); and the lowest mode of the waves that double the cell, at q = (0, 1/2, 0), is 68 cm⁻¹, moving the atoms mostly along c, with 70% of its kinetic energy on Dy, 16% on Fe and 14% on O. A mode can be low because its atoms are heavy, so these shares needn't show which atom is held most loosely.", "At 600 K its phonons are strongly damped. Heat then also shifts their frequencies, which is left out, and can change the value by a third or more.", "A separate calculation of its harmonic spectrum, by frozen waves, found no imaginary mode at its own wavevectors."]}, "run_times": {"this_property": ["Drawing of randomly displaced supercells: 2 s on 4 vCPUs (AMD EPYC).", "Our DFT code, r²SCAN+U single point, 74 runs (spin-polarised): from 10 s (60 atoms, 6 k-points) to 56 s (100 atoms, 2×2×2 k-mesh) on 16 vCPUs (AMD EPYC), summing to 33 min.", "Our DFT code, PBEsol+U single point (20 atoms, 54 k-points, spin-polarised): 30 s on 4 vCPUs (Intel Xeon).", "Our DFT code, PBEsol+U single point (20 atoms, 180 k-points, spin-polarised): 24 s on 16 vCPUs (Intel Xeon).", "Our DFT code, PBEsol+U relaxation (20 atoms, 54 k-points, spin-polarised, 6 steps): 40 s on 16 vCPUs (Intel Xeon).", "Our DFT code, PBEsol+U single point with band energies, 2 runs (20 atoms, 180 k-points, spin-polarised): 27 s (bands at 5 k-points) and 41 s (bands at 102 k-points) on 16 vCPUs (Intel Xeon).", "Our DFT code, PBEsol+U DFPT permittivity and Born charges with their ground state (20 atoms, 72 k-points, 288-point k-mesh for the field's response in a reduced basis, spin-polarised): 5.5 min on 16 vCPUs (AMD EPYC).", "phono3py and FourPhonon, phonon Boltzmann transport with three-phonon scattering and randomly sampled four-phonon processes, after a fit of force constants to given forces (20 atoms, 315 three-phonon q-points): 5.1 min on 16 vCPUs (AMD EPYC).", "Together these used 12 vCPU-hours."]}}